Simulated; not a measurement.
{"formula": "SnNbO4", "space_group": "Cm", "property": "piezoelectric response", "method": {"name": "r²SCAN, from the Berry phases and stresses of strained cells, the Born charges and the vibrations at Γ, at 0 K", "program": "dft", "known_error": "In our tests of r²SCAN on three crystals like wurtzite, d₃₃ was 2 to 20% from the measured one, and a soft crystal's coefficients, or those whose electrons' and atoms' parts largely cancel, can be much further off."}, "notes": ["The coefficients are the independent ones of one domain, in Voigt's notation, with x along a and y in the plane of a and b. e is for a held strain, and d for a free crystal. Both change sign in the inverted crystal.", "The values leave out spin–orbit coupling.", "The remaining notes are on the crystal's structure and ground state.", "The gap in r²SCAN is typically 20 to 30% too narrow, by our tests."], "structure": {"cell": {"a": 13.219, "b": 3.832, "c": 6.277, "beta": 92.77}, "sites": [["Sn", "2a", 0, 0, 0], ["Sn", "2a", 0.4258, 0, 0.5137], ["Nb", "2a", 0.1408, 0, 0.5001], ["Nb", "2a", 0.2807, 0, 0.9718], ["O", "2a", 0.1363, 0, 0.8231], ["O", "2a", 0.1887, 0, 0.2219], ["O", "2a", 0.2797, 0, 0.6095], ["O", "2a", 0.3797, 0, 0.2095], ["O", "2a", 0.4414, 0, 0.8373], ["O", "2a", 0.5977, 0, 0.4812], ["O", "2a", 0.7957, 0, 0.9326], ["O", "2a", 0.9764, 0, 0.5171]], "relaxed_in": "r²SCAN", "starting_structure": "a calculated one from the Alexandria database"}, "values": {"largest_longitudinal_e_C_per_m2": 1.53, "largest_longitudinal_d_pC_per_N": 10.1, "largest_shear_d_pC_per_N": 26.4, "size_of_hydrostatic_d_pC_per_N": 6.5, "largest_longitudinal_g_mV_m_per_N": 27.1, "largest_thickness_coupling_k2_percent": 3.5, "largest_shear_thickness_coupling_k2_percent": 3.9, "largest_clamped_film_e31f_C_per_m2": 2.19, "largest_harvesting_figure_GPa": 14.6, "e_C_per_m2": {"e11": -0.05, "e12": 1.46, "e13": 1.78, "e15": -0.07, "e24": 0.88, "e26": 0.37, "e31": 0.61, "e32": -1.7, "e33": 0.52, "e35": 0.56}, "d_pC_per_N": {"d11": -6.0, "d12": 6.3, "d13": 6.1, "d15": 0.2, "d24": 25.0, "d26": 8.3, "d31": 8.0, "d32": -10.4, "d33": 2.9, "d35": 8.2}, "elastic_constants_GPa": {"C11": 246, "C12": 147, "C13": 82.2, "C22": 290, "C23": 83.7, "C33": 285, "C44": 36.5, "C55": 65.8, "C66": 57.6, "C15": -8.3, "C25": -10.9, "C35": -10.4, "C46": -4.3}}, "ground_state": {"method": "r²SCAN", "program": "dft", "energy_above_hull_meV_per_atom": 103, "magnetic_order": "none"}, "notes_on_the_results": {"notes": ["The longitudinal e is largest in size along (x, y, z) = (0.53, 0.00, 0.85), at +1.53 C/m². Of that, −0.02 comes from the electrons with the atoms held, and +1.55 from the atoms' shifts, to which the vibration at 158 cm⁻¹ (53% O, 26% Nb and 21% Sn, by kinetic energy) gives +1.15.", "A plate's most nearly longitudinal thickness vibration has a coupling k² of up to 3.5%, with the plate's normal along (x, y, z) = (0.61, 0.00, 0.79). Along it, the static permittivity with the cell held is 32.0, and the stiffness against stretching is 228 GPa. A shear thickness vibration's k² is up to 3.9%, with the normal along b. Its motion is along (x, y, z) = (0.18, 0.00, 0.98), with an e of 0.93 C/m² in size and a stiffness at zero field of 35.6 GPa. The static permittivity along that normal is 66.7.", "In a film that its substrate holds in the plane, the transverse coefficient e₃₁,f, which is the charge on its faces for a stretch in the plane, is up to 2.19 C/m² in size, with the film's normal along (x, y, z) = (−0.78, 0.00, 0.63). With that normal, e₃₁,f is −2.19 C/m² for a stretch along (x, y, z) = (0.00, 1.00, 0.00), against +0.27 for one across that. Of the −2.19, −0.07 comes from the electrons with the atoms held, and −2.12 from the atoms' shifts, to which the vibration at 189 cm⁻¹ (65% O and 29% Nb, by kinetic energy) gives −1.83. The harvesting figure e₃₁,f²/ε is up to 14.6 GPa, with the normal along (x, y, z) = (−0.81, 0.00, 0.58), where the film's relative permittivity is 37.1.", "In size, the largest longitudinal d is 10.1 pC/N, along (x, y, z) = (0.42, 0.66, 0.61). The largest voltage coefficient g of a plate with electrodes on its faces, which is d over the free crystal's permittivity, both along its normal, is 27.1 mV m/N, along (x, y, z) = (0.56, 0.00, 0.83). The largest shear coefficient of any cut is 26.4 pC/N in size, with the field along b, and the shear in a plane that contains the field. The hydrostatic coefficient, which is the polarisation that an equal pressure on all sides gives, is 6.5 pC/N in size."]}, "run_times": {"this_property": ["r²SCAN DFPT Γ-point phonons, permittivity and Born charges with their ground state (12 atoms, 120 k-points, further k-points of its own for the field's response): 4.9 min on 4 vCPUs (Intel Xeon Platinum 8375C).", "r²SCAN single point with Berry-phase polarisation, 9 runs (12 atoms, 486 k-points): 24 to 60 s each on 16 vCPUs (AMD EPYC), summing to 6.3 min.", "Together these used 2.0 vCPU-hours."]}}